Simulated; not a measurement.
{"material": "amorphous Zn₀.₆Si₀.₄O₁.₄ on 4H-SiC", "family": "amorphous insulators on GaN and silicon carbide", "design": {"channel": "4H-SiC", "host": "Zn", "guest": "Si", "share": 0.4, "nitrogen": 0}, "what": "one periodic stack of amorphous Zn₀.₆Si₀.₄O₁.₄ and 4H-SiC(0001), with two interfaces", "formula": "Zn30C120H24O82Si140", "method": "Quenched from the melt with the learned potential PET-MAD, and partly relaxed in r²SCAN with the channel's inner planes held. The barriers use this stack's line-up, HSE06 edges for the channel, and dielectric-dependent PBE0 edges for the vibrating glass. The channel is two mirrored halves, whose backs are capped with hydrogen and face each other across a gap.", "check_against_measurements": {"summary": "Barriers for holes were compared with 18 photoemission values from three groups, mostly of simple oxides on GaN. A change of insulator within one group's values was 0.63 eV off, against 1.03 eV for predicting no change, but among the metal oxides alone it was hardly better than predicting no change. Barriers for electrons failed the same check (1.6 eV off, no better than no change), and oxynitrides, the interface's own dipole and the other properties are unchecked.", "properties": {"barrier for holes": {"bar": "missed, with an error in a change of 0.63 eV, where 0.5 was allowed and predicting no change gives 1.03", "least_change_taken_as_resolved": "0.65 eV"}}, "failed": {"barrier for electrons": "an error in a change of 1.63 eV, against a bar of 0.50 and 1.60 for predicting no change"}}, "known_limit": "Against 12 measured cases on GaN and SiC, ten of this method's conduction edges were within about 0.8 eV, as often high as low. MgO's was about 3 eV too low, and that of an oxide of Al and Ti 1.5 eV too high. So a change in the barrier for electrons between insulators was no better than predicting none.", "caveats": ["By our own rule, a cell is partly crystallised if its cations' strongest Bragg peak is over half a perfect crystal's. Glassy ones have 0.15 to 0.4 of it, and some lie between.", "The hybrid's gaps of these glasses can miss those of real films by about 2 eV either way. Silica's is 9.9 eV against a measured 8.9 (Afanas'ev and Stesmans, 2000), and MgO's barriers on GaN are 2.3 eV for holes and 0.1 for electrons, against a measured 1.2 and 2.8 (Supardan and colleagues, 2019)."], "quench_ps": 14.7, "partly_crystallised": false, "strongest_bragg_peak_of_the_cations": 0.255, "barriers_ev": {"electrons": 0.481, "holes": 2.272}, "r2scan_gap_at_one_k_point_ev": 2.612, "largest_force_left_ev_angstrom": 0.074, "structure_from_learned_potential": {"lattice_angstrom": [[9.228, 5.328, 0.0], [-9.228, 5.328, 0.0], [0.0, 0.0, 46.949]], "sites_fractional": [["Si", 0.9927, 0.5041, 0.5854], ["Si", 0.169, 0.8373, 0.5813], ["Si", 0.0021, 0.0024, 0.5844], ["Si", 0.1699, 0.3371, 0.5841], ["Si", 0.3309, 0.6717, 0.5858], ["Si", 0.3315, 0.1639, 0.5822], ["Si", 0.505, 0.5022, 0.583], ["Si", 0.6649, 0.8346, 0.5837], ["Si", 0.5011, 0.0016, 0.5816], ["Si", 0.6607, 0.3307, 0.5827], ["Si", 0.8348, 0.6717, 0.5812], ["Si", 0.837, 0.1678, 0.5858], ["C", 0.1627, 0.6654, 0.5712], ["C", 0.335, 0.0015, 0.568], ["C", 0.1676, 0.1695, 0.5703], ["C", 0.337, 0.5056, 0.5718], ["C", 0.498, 0.833, 0.5703], ["C", 0.4969, 0.3326, 0.5695], ["C", 0.667, 0.6696, 0.5697], ["C", 0.8334, 0.0016, 0.5708], ["C", 0.6706, 0.1685, 0.5709], ["C", 0.8289, 0.4993, 0.57], ["C", 0.0026, 0.837, 0.5693], ["C", 0.0003, 0.3382, 0.5724], ["Si", 0.1658, 0.6657, 0.5303], ["Si", 0.3335, 0.0002, 0.5289], ["Si", 0.1666, 0.1671, 0.5301], ["Si", 0.3341, 0.5013, 0.5307], ["Si", 0.4994, 0.8328, 0.5301], ["Si", 0.4991, 0.3331, 0.5295], ["Si", 0.6665, 0.6673, 0.5297], ["Si", 0.8333, 0.0005, 0.5305], ["Si", 0.6679, 0.1669, 0.5302], ["Si", 0.8328, 0.4995, 0.5298], ["Si", 0.0006, 0.8344, 0.5296], ["Si", 0.9997, 0.3342, 0.5309], ["C", 0.1667, 0.5, 0.5168], ["C", 0.3333, 0.8333, 0.5168], ["C", 0.1667, 1.0, 0.5168], ["C", 0.3333, 0.3333, 0.5168], ["C", 0.5, 0.6667, 0.5168], ["C", 0.5, 0.1667, 0.5168], ["C", 0.6667, 0.5, 0.5168], ["C", 0.8333, 0.8333, 0.5168], ["C", 0.6667, 1.0, 0.5168], ["C", 0.8333, 0.3333, 0.5168], ["C", 0.0, 0.6667, 0.5168], ["C", 0.0, 0.1667, 0.5168], ["Si", 0.1667, 0.5, 0.4764], ["Si", 0.3333, 0.8333, 0.4764], ["Si", 0.1667, 1.0, 0.4764], ["Si", 0.3333, 0.3333, 0.4764], ["Si", 0.5, 0.6667, 0.4764], ["Si", 0.5, 0.1667, 0.4764], ["Si", 0.6667, 0.5, 0.4764], ["Si", 0.8333, 0.8333, 0.4764], ["Si", 0.6667, 1.0, 0.4764], ["Si", 0.8333, 0.3333, 0.4764], ["Si", 0.0, 0.6667, 0.4764], ["Si", 0.0, 0.1667, 0.4764], ["C", 0.1667, 0.6667, 0.463], ["C", 0.3333, 0.0, 0.463], ["C", 0.1667, 0.1667, 0.463], ["C", 0.3333, 0.5, 0.463], ["C", 0.5, 0.8333, 0.463], ["C", 0.5, 0.3333, 0.463], ["C", 0.6667, 0.6667, 0.463], ["C", 0.8333, 0.0, 0.463], ["C", 0.6667, 0.1667, 0.463], ["C", 0.8333, 0.5, 0.463], ["C", 0.0, 0.8333, 0.463], ["C", 0.0, 0.3333, 0.463], ["Si", 0.1667, 0.6667, 0.4228], ["Si", 0.3333, 0.0, 0.4228], ["Si", 0.1667, 0.1667, 0.4228], ["Si", 0.3333, 0.5, 0.4228], ["Si", 0.5, 0.8333, 0.4228], ["Si", 0.5, 0.3333, 0.4228], ["Si", 0.6667, 0.6667, 0.4228], ["Si", 0.8333, 0.0, 0.4228], ["Si", 0.6667, 0.1667, 0.4228], ["Si", 0.8333, 0.5, 0.4228], ["Si", 0.0, 0.8333, 0.4228], ["Si", 0.0, 0.3333, 0.4228], ["C", 1.0, 0.5, 0.4095], ["C", 0.1667, 0.8333, 0.4095], ["C", 0.0, 0.0, 0.4095], ["C", 0.1667, 0.3333, 0.4095], ["C", 0.3333, 0.6667, 0.4095], ["C", 0.3333, 0.1667, 0.4095], ["C", 0.5, 0.5, 0.4095], ["C", 0.6667, 0.8333, 0.4095], ["C", 0.5, 1.0, 0.4095], ["C", 0.6667, 0.3333, 0.4095], ["C", 0.8333, 0.6667, 0.4095], ["C", 0.8333, 0.1667, 0.4095], ["Si", 1.0, 0.5, 0.3692], ["Si", 0.1667, 0.8333, 0.3692], ["Si", 0.0, 0.0, 0.3692], ["Si", 0.1667, 0.3333, 0.3692], ["Si", 0.3333, 0.6667, 0.3692], ["Si", 0.3333, 0.1667, 0.3692], ["Si", 0.5, 0.5, 0.3692], ["Si", 0.6667, 0.8333, 0.3692], ["Si", 0.5, 1.0, 0.3692], ["Si", 0.6667, 0.3333, 0.3692], ["Si", 0.8333, 0.6667, 0.3692], ["Si", 0.8333, 0.1667, 0.3692], ["C", 0.1667, 0.6667, 0.3557], ["C", 0.3333, 0.0, 0.3557], ["C", 0.1667, 0.1667, 0.3557], ["C", 0.3333, 0.5, 0.3557], ["C", 0.5, 0.8333, 0.3557], ["C", 0.5, 0.3333, 0.3557], ["C", 0.6667, 0.6667, 0.3557], ["C", 0.8333, 0.0, 0.3557], ["C", 0.6667, 0.1667, 0.3557], ["C", 0.8333, 0.5, 0.3557], ["C", 0.0, 0.8333, 0.3557], ["C", 0.0, 0.3333, 0.3557], ["H", 0.1667, 0.6667, 0.333], ["H", 0.3333, 0.0, 0.333], ["H", 0.1667, 0.1667, 0.333], ["H", 0.3333, 0.5, 0.333], ["H", 0.5, 0.8333, 0.333], ["H", 0.5, 0.3333, 0.333], ["H", 0.6667, 0.6667, 0.333], ["H", 0.8333, 0.0, 0.333], ["H", 0.6667, 0.1667, 0.333], ["H", 0.8333, 0.5, 0.333], ["H", 0.0, 0.8333, 0.333], ["H", 0.0, 0.3333, 0.333], ["Si", 0.0014, 0.5099, 0.9988], ["Si", 0.1657, 0.8398, 0.9989], ["Si", 0.9966, 0.9991, 0.0018], ["Si", 0.1565, 0.3277, 0.999], ["Si", 0.3313, 0.6663, 0.9994], ["Si", 0.3342, 0.1665, 0.0002], ["Si", 0.4977, 0.5003, 0.0003], ["Si", 0.6725, 0.8398, 0.9988], ["Si", 0.5035, 0.0004, 0.9977], ["Si", 0.6643, 0.3346, 0.0006], ["Si", 0.8278, 0.6622, 0.0017], ["Si", 0.8336, 0.1773, 0.0009], ["C", 0.168, 0.6738, 0.0128], ["C", 0.3351, 0.0002, 0.0125], ["C", 0.166, 0.1658, 0.0131], ["C", 0.3282, 0.4961, 0.0121], ["C", 0.5024, 0.8339, 0.012], ["C", 0.4977, 0.3339, 0.0138], ["C", 0.6648, 0.6697, 0.0134], ["C", 0.8333, 0.0064, 0.0136], ["C", 0.6635, 0.1679, 0.013], ["C", 0.8316, 0.4991, 0.0141], ["C", 0.9967, 0.8309, 0.0135], ["C", 0.0004, 0.341, 0.0137], ["Si", 0.1669, 0.6683, 0.0531], ["Si", 0.3338, 0.9994, 0.0532], ["Si", 0.1669, 0.167, 0.0536], ["Si", 0.332, 0.4989, 0.0531], ["Si", 0.5006, 0.8336, 0.0529], ["Si", 0.4994, 0.3332, 0.0538], ["Si", 0.6661, 0.6675, 0.0537], ["Si", 0.8329, 0.0011, 0.0538], ["Si", 0.6657, 0.1667, 0.0535], ["Si", 0.8333, 0.4995, 0.0539], ["Si", 0.9997, 0.8324, 0.0538], ["Si", 0.0004, 0.3353, 0.0536], ["C", 0.1667, 0.5, 0.0669], ["C", 0.3333, 0.8333, 0.0669], ["C", 0.1667, 1.0, 0.0669], ["C", 0.3333, 0.3333, 0.0669], ["C", 0.5, 0.6667, 0.0669], ["C", 0.5, 0.1667, 0.0669], ["C", 0.6667, 0.5, 0.0669], ["C", 0.8333, 0.8333, 0.0669], ["C", 0.6667, 1.0, 0.0669], ["C", 0.8333, 0.3333, 0.0669], ["C", 0.0, 0.6667, 0.0669], ["C", 0.0, 0.1667, 0.0669], ["Si", 0.1667, 0.5, 0.1073], ["Si", 0.3333, 0.8333, 0.1073], ["Si", 0.1667, 1.0, 0.1073], ["Si", 0.3333, 0.3333, 0.1073], ["Si", 0.5, 0.6667, 0.1073], ["Si", 0.5, 0.1667, 0.1073], ["Si", 0.6667, 0.5, 0.1073], ["Si", 0.8333, 0.8333, 0.1073], ["Si", 0.6667, 1.0, 0.1073], ["Si", 0.8333, 0.3333, 0.1073], ["Si", 0.0, 0.6667, 0.1073], ["Si", 0.0, 0.1667, 0.1073], ["C", 0.1667, 0.6667, 0.1207], ["C", 0.3333, 0.0, 0.1207], ["C", 0.1667, 0.1667, 0.1207], ["C", 0.3333, 0.5, 0.1207], ["C", 0.5, 0.8333, 0.1207], ["C", 0.5, 0.3333, 0.1207], ["C", 0.6667, 0.6667, 0.1207], ["C", 0.8333, 0.0, 0.1207], ["C", 0.6667, 0.1667, 0.1207], ["C", 0.8333, 0.5, 0.1207], ["C", 0.0, 0.8333, 0.1207], ["C", 0.0, 0.3333, 0.1207], ["Si", 0.1667, 0.6667, 0.1609], ["Si", 0.3333, 0.0, 0.1609], ["Si", 0.1667, 0.1667, 0.1609], ["Si", 0.3333, 0.5, 0.1609], ["Si", 0.5, 0.8333, 0.1609], ["Si", 0.5, 0.3333, 0.1609], ["Si", 0.6667, 0.6667, 0.1609], ["Si", 0.8333, 0.0, 0.1609], ["Si", 0.6667, 0.1667, 0.1609], ["Si", 0.8333, 0.5, 0.1609], ["Si", 0.0, 0.8333, 0.1609], ["Si", 0.0, 0.3333, 0.1609], ["C", 1.0, 0.5, 0.1742], ["C", 0.1667, 0.8333, 0.1742], ["C", 0.0, 0.0, 0.1742], ["C", 0.1667, 0.3333, 0.1742], ["C", 0.3333, 0.6667, 0.1742], ["C", 0.3333, 0.1667, 0.1742], ["C", 0.5, 0.5, 0.1742], ["C", 0.6667, 0.8333, 0.1742], ["C", 0.5, 1.0, 0.1742], ["C", 0.6667, 0.3333, 0.1742], ["C", 0.8333, 0.6667, 0.1742], ["C", 0.8333, 0.1667, 0.1742], ["Si", 1.0, 0.5, 0.2145], ["Si", 0.1667, 0.8333, 0.2145], ["Si", 0.0, 0.0, 0.2145], ["Si", 0.1667, 0.3333, 0.2145], ["Si", 0.3333, 0.6667, 0.2145], ["Si", 0.3333, 0.1667, 0.2145], ["Si", 0.5, 0.5, 0.2145], ["Si", 0.6667, 0.8333, 0.2145], ["Si", 0.5, 1.0, 0.2145], ["Si", 0.6667, 0.3333, 0.2145], ["Si", 0.8333, 0.6667, 0.2145], ["Si", 0.8333, 0.1667, 0.2145], ["C", 0.1667, 0.6667, 0.2279], ["C", 0.3333, 0.0, 0.2279], ["C", 0.1667, 0.1667, 0.2279], ["C", 0.3333, 0.5, 0.2279], ["C", 0.5, 0.8333, 0.2279], ["C", 0.5, 0.3333, 0.2279], ["C", 0.6667, 0.6667, 0.2279], ["C", 0.8333, 0.0, 0.2279], ["C", 0.6667, 0.1667, 0.2279], ["C", 0.8333, 0.5, 0.2279], ["C", 0.0, 0.8333, 0.2279], ["C", 0.0, 0.3333, 0.2279], ["H", 0.1667, 0.6667, 0.2507], ["H", 0.3333, 0.0, 0.2507], ["H", 0.1667, 0.1667, 0.2507], ["H", 0.3333, 0.5, 0.2507], ["H", 0.5, 0.8333, 0.2507], ["H", 0.5, 0.3333, 0.2507], ["H", 0.6667, 0.6667, 0.2507], ["H", 0.8333, 0.0, 0.2507], ["H", 0.6667, 0.1667, 0.2507], ["H", 0.8333, 0.5, 0.2507], ["H", 0.0, 0.8333, 0.2507], ["H", 0.0, 0.3333, 0.2507], ["O", 0.9171, 0.3662, 0.8622], ["O", 0.1168, 0.2962, 0.9649], ["O", 0.0171, 0.0303, 0.7434], ["O", 0.275, 0.3696, 0.914], ["O", 0.4224, 0.8632, 0.7296], ["O", 0.7367, 0.5028, 0.6568], ["O", 0.736, 0.9422, 0.777], ["Si", 0.7248, 0.9184, 0.6965], ["Zn", 0.9376, 0.1089, 0.771], ["O", 0.4554, 0.4624, 0.8196], ["Zn", 0.9703, 0.8295, 0.7598], ["O", 0.9009, 0.084, 0.9278], ["Si", 0.9725, 0.2412, 0.9443], ["O", 0.5833, 0.9174, 0.9082], ["O", 0.2669, 0.0596, 0.7543], ["O", 0.848, 0.1661, 0.6211], ["Si", 0.2367, 0.023, 0.788], ["O", 0.1757, 0.6294, 0.6863], ["O", 0.5209, 0.3262, 0.7813], ["Zn", 0.4662, 0.7117, 0.7307], ["Zn", 0.0693, 0.6492, 0.7184], ["Si", 0.3862, 0.5357, 0.7964], ["Zn", 0.3209, 0.4048, 0.6472], ["Zn", 0.4731, 0.976, 0.6959], ["O", 0.6596, 0.8328, 0.6184], ["Zn", 0.1395, 0.5655, 0.9337], ["O", 0.2743, 0.408, 0.7764], ["Zn", 0.1518, 0.4623, 0.7539], ["O", 0.1369, 0.6362, 0.7552], ["O", 0.8274, 0.3479, 0.7056], ["O", 0.6382, 0.3246, 0.6173], ["O", 0.1341, 0.3649, 0.675], ["O", 0.8514, 0.9212, 0.6762], ["O", 0.1955, 0.8579, 0.6162], ["Si", 0.4514, 0.3042, 0.8117], ["Zn", 0.9682, 0.7052, 0.9383], ["Si", 0.6549, 0.4899, 0.9518], ["Zn", 0.784, 0.9812, 0.8228], ["Si", 0.285, 0.6431, 0.8463], ["O", 0.5187, 0.4997, 0.9656], ["O", 0.8672, 0.82, 0.9227], ["O", 0.0068, 0.7161, 0.6608], ["Zn", 0.1987, 0.7307, 0.651], ["O", 0.586, 0.7016, 0.8794], ["O", 0.7035, 0.9907, 0.8586], ["Si", 0.8273, 0.225, 0.7285], ["Zn", 0.8385, 0.9737, 0.6375], ["O", 0.339, 0.9792, 0.9216], ["Si", 0.6824, 0.7745, 0.7829], ["O", 0.8048, 0.6363, 0.9664], ["O", 0.5787, 0.1627, 0.8853], ["O", 0.5247, 0.4966, 0.6183], ["O", 0.5125, 0.2511, 0.8378], ["Zn", 0.5512, 0.077, 0.9238], ["Zn", 0.7359, 0.6387, 0.7267], ["Si", 0.1756, 0.0949, 0.7297], ["O", 0.3797, 0.2404, 0.8842], ["O", 0.3105, 0.6828, 0.9106], ["O", 0.3265, 0.6593, 0.9653], ["O", 0.1672, 0.0795, 0.9212], ["Zn", 0.7538, 0.1919, 0.8678], ["O", 0.5172, 0.9963, 0.9632], ["O", 0.3117, 0.988, 0.8616], ["O", 0.4473, 0.3307, 0.6595], ["Zn", 0.1133, 0.1655, 0.8347], ["O", 0.624, 0.4311, 0.7244], ["Zn", 0.9896, 0.8556, 0.6863], ["O", 0.4866, 0.0044, 0.6164], ["O", 0.0726, 0.9046, 0.7955], ["O", 0.3251, 0.6863, 0.6205], ["Zn", 0.652, 0.6145, 0.8425], ["O", 0.174, 0.3417, 0.6186], ["Si", 0.3433, 0.0006, 0.6298], ["O", 0.9481, 0.7347, 0.7213], ["Zn", 0.2445, 0.8157, 0.8936], ["Zn", 0.4357, 0.3579, 0.7494], ["Si", 0.2472, 0.0213, 0.9427], ["O", 0.2958, 0.5265, 0.7214], ["O", 0.3346, 0.958, 0.6625], ["O", 0.3347, 0.1531, 0.9652], ["O", 0.8383, 0.2021, 0.9664], ["O", 0.7003, 0.8563, 0.9631], ["O", 0.0072, 0.3608, 0.9204], ["Zn", 0.2208, 0.8594, 0.8302], ["Zn", 0.3055, 0.8228, 0.762], ["O", 0.3343, 0.1396, 0.6172], ["Zn", 0.3594, 0.1823, 0.6876], ["O", 0.8031, 0.6149, 0.8616], ["O", 0.0044, 0.5371, 0.9649], ["O", 0.1141, 0.1888, 0.8739], ["O", 0.2534, 0.499, 0.8627], ["Si", 0.6601, 0.3032, 0.7183], ["O", 0.9647, 0.1344, 0.8111], ["O", 0.1518, 0.677, 0.8473], ["O", 0.0464, 0.6686, 0.9054], ["O", 0.788, 0.0726, 0.7133], ["O", 0.8404, 0.675, 0.6156], ["O", 0.6853, 0.7666, 0.8174], ["O", 0.4265, 0.7946, 0.8578], ["O", 0.2766, 0.1674, 0.8091], ["O", 0.596, 0.9092, 0.6758], ["Si", 0.8556, 0.9312, 0.9438], ["O", 0.2905, 0.2623, 0.7216], ["O", 0.7673, 0.7049, 0.7671], ["O", 0.6842, 0.2137, 0.7447], ["O", 0.3323, 0.9454, 0.7955], ["O", 0.3242, 0.6254, 0.8131], ["O", 0.3911, 0.5851, 0.6686], ["O", 0.6609, 0.7724, 0.7162], ["Si", 0.2463, 0.524, 0.6889], ["Zn", 0.9381, 0.5522, 0.871], ["Zn", 0.4597, 0.8026, 0.9403], ["Si", 0.5858, 0.4096, 0.639], ["Si", 0.2339, 0.2197, 0.8994], ["Zn", 0.4999, 0.7614, 0.6461], ["O", 0.1547, 0.8674, 0.9629], ["Si", 0.4426, 0.1529, 0.8675], ["Zn", 0.3819, 0.554, 0.8978], ["O", 0.984, 0.9831, 0.9675], ["O", 0.6669, 0.4985, 0.9188], ["Zn", 0.0696, 0.3522, 0.8811], ["O", 0.5085, 0.658, 0.7739], ["O", 0.534, 0.1818, 0.6982], ["O", 0.9694, 0.5182, 0.6215], ["O", 0.1699, 0.019, 0.6992], ["Si", 0.8902, 0.6004, 0.6396], ["Si", 0.5765, 0.8523, 0.8766], ["O", 0.0056, 0.0024, 0.6183], ["Zn", 0.7503, 0.6705, 0.8962], ["O", 0.658, 0.3494, 0.9656], ["O", 0.9691, 0.2791, 0.7478], ["Zn", 0.0068, 0.2987, 0.644]]}, "structure_after_r2scan": {"lattice_angstrom": [[9.228, 5.328, 0.0], [-9.228, 5.328, 0.0], [0.0, 0.0, 46.949]], "sites_fractional": [["Si", 0.9929, 0.5013, 0.5851], ["Si", 0.1689, 0.8351, 0.5815], ["Si", 0.002, 0.0005, 0.5846], ["Si", 0.17, 0.3347, 0.5842], ["Si", 0.3311, 0.6692, 0.5859], ["Si", 0.3314, 0.1613, 0.5825], ["Si", 0.5051, 0.4992, 0.5834], ["Si", 0.6648, 0.8319, 0.5838], ["Si", 0.5014, 0.9998, 0.5818], ["Si", 0.6613, 0.3289, 0.5826], ["Si", 0.8352, 0.6696, 0.5816], ["Si", 0.8364, 0.1652, 0.586], ["C", 0.1629, 0.6637, 0.5712], ["C", 0.3347, 0.9994, 0.5681], ["C", 0.1677, 0.1675, 0.5705], ["C", 0.3374, 0.5034, 0.572], ["C", 0.4983, 0.8314, 0.5704], ["C", 0.4969, 0.3304, 0.5696], ["C", 0.6671, 0.6671, 0.57], ["C", 0.8331, 0.9992, 0.571], ["C", 0.6705, 0.1668, 0.5709], ["C", 0.8292, 0.4978, 0.57], ["C", 0.0024, 0.8351, 0.5696], ["C", 0.0005, 0.336, 0.5724], ["Si", 0.1658, 0.6654, 0.5304], ["Si", 0.3334, 1.0, 0.529], ["Si", 0.1668, 0.1667, 0.5303], ["Si", 0.3344, 0.501, 0.5308], ["Si", 0.4994, 0.8325, 0.5302], ["Si", 0.4989, 0.3327, 0.5297], ["Si", 0.6665, 0.6668, 0.5299], ["Si", 0.8332, 0.0, 0.5306], ["Si", 0.668, 0.1666, 0.5303], ["Si", 0.8328, 0.4993, 0.5299], ["Si", 0.0006, 0.8341, 0.5297], ["Si", 0.9997, 0.3338, 0.531], ["C", 0.1667, 0.5, 0.5168], ["C", 0.3333, 0.8333, 0.5168], ["C", 0.1667, 1.0, 0.5168], ["C", 0.3333, 0.3333, 0.5168], ["C", 0.5, 0.6667, 0.5168], ["C", 0.5, 0.1667, 0.5168], ["C", 0.6667, 0.5, 0.5168], ["C", 0.8333, 0.8333, 0.5168], ["C", 0.6667, 1.0, 0.5168], ["C", 0.8333, 0.3333, 0.5168], ["C", 0.0, 0.6667, 0.5168], ["C", 0.0, 0.1667, 0.5168], ["Si", 0.1667, 0.5, 0.4764], ["Si", 0.3333, 0.8333, 0.4764], ["Si", 0.1667, 1.0, 0.4764], ["Si", 0.3333, 0.3333, 0.4764], ["Si", 0.5, 0.6667, 0.4764], ["Si", 0.5, 0.1667, 0.4764], ["Si", 0.6667, 0.5, 0.4764], ["Si", 0.8333, 0.8333, 0.4764], ["Si", 0.6667, 1.0, 0.4764], ["Si", 0.8333, 0.3333, 0.4764], ["Si", 0.0, 0.6667, 0.4764], ["Si", 0.0, 0.1667, 0.4764], ["C", 0.1667, 0.6667, 0.463], ["C", 0.3333, 0.0, 0.463], ["C", 0.1667, 0.1667, 0.463], ["C", 0.3333, 0.5, 0.463], ["C", 0.5, 0.8333, 0.463], ["C", 0.5, 0.3333, 0.463], ["C", 0.6667, 0.6667, 0.463], ["C", 0.8333, 0.0, 0.463], ["C", 0.6667, 0.1667, 0.463], ["C", 0.8333, 0.5, 0.463], ["C", 0.0, 0.8333, 0.463], ["C", 0.0, 0.3333, 0.463], ["Si", 0.1667, 0.6667, 0.4228], ["Si", 0.3333, 0.0, 0.4228], ["Si", 0.1667, 0.1667, 0.4228], ["Si", 0.3333, 0.5, 0.4228], ["Si", 0.5, 0.8333, 0.4228], ["Si", 0.5, 0.3333, 0.4228], ["Si", 0.6667, 0.6667, 0.4228], ["Si", 0.8333, 0.0, 0.4228], ["Si", 0.6667, 0.1667, 0.4228], ["Si", 0.8333, 0.5, 0.4228], ["Si", 0.0, 0.8333, 0.4228], ["Si", 0.0, 0.3333, 0.4228], ["C", 1.0, 0.5, 0.4095], ["C", 0.1667, 0.8333, 0.4095], ["C", 0.0, 0.0, 0.4095], ["C", 0.1667, 0.3333, 0.4095], ["C", 0.3333, 0.6667, 0.4095], ["C", 0.3333, 0.1667, 0.4095], ["C", 0.5, 0.5, 0.4095], ["C", 0.6667, 0.8333, 0.4095], ["C", 0.5, 1.0, 0.4095], ["C", 0.6667, 0.3333, 0.4095], ["C", 0.8333, 0.6667, 0.4095], ["C", 0.8333, 0.1667, 0.4095], ["Si", 1.0, 0.5, 0.3692], ["Si", 0.1667, 0.8333, 0.3692], ["Si", 0.0, 0.0, 0.3692], ["Si", 0.1667, 0.3333, 0.3692], ["Si", 0.3333, 0.6667, 0.3692], ["Si", 0.3333, 0.1667, 0.3692], ["Si", 0.5, 0.5, 0.3692], ["Si", 0.6667, 0.8333, 0.3692], ["Si", 0.5, 1.0, 0.3692], ["Si", 0.6667, 0.3333, 0.3692], ["Si", 0.8333, 0.6667, 0.3692], ["Si", 0.8333, 0.1667, 0.3692], ["C", 0.1667, 0.6667, 0.3557], ["C", 0.3333, 0.0, 0.3557], ["C", 0.1667, 0.1667, 0.3557], ["C", 0.3333, 0.5, 0.3557], ["C", 0.5, 0.8333, 0.3557], ["C", 0.5, 0.3333, 0.3557], ["C", 0.6667, 0.6667, 0.3557], ["C", 0.8333, 0.0, 0.3557], ["C", 0.6667, 0.1667, 0.3557], ["C", 0.8333, 0.5, 0.3557], ["C", 0.0, 0.8333, 0.3557], ["C", 0.0, 0.3333, 0.3557], ["H", 0.1667, 0.6667, 0.333], ["H", 0.3333, 0.0, 0.333], ["H", 0.1667, 0.1667, 0.333], ["H", 0.3333, 0.5, 0.333], ["H", 0.5, 0.8333, 0.333], ["H", 0.5, 0.3333, 0.333], ["H", 0.6667, 0.6667, 0.333], ["H", 0.8333, 0.0, 0.333], ["H", 0.6667, 0.1667, 0.333], ["H", 0.8333, 0.5, 0.333], ["H", 0.0, 0.8333, 0.333], ["H", 0.0, 0.3333, 0.333], ["Si", 0.0017, 0.5075, 0.999], ["Si", 0.1664, 0.8371, 0.9997], ["Si", 0.9973, 0.9971, 0.0019], ["Si", 0.1575, 0.3257, 0.9995], ["Si", 0.3315, 0.6646, 0.9996], ["Si", 0.3348, 0.1639, 0.0003], ["Si", 0.4979, 0.4984, 0.0006], ["Si", 0.6734, 0.8374, 0.9989], ["Si", 0.505, 0.9983, 0.9981], ["Si", 0.6647, 0.3329, 0.0008], ["Si", 0.8279, 0.6601, 0.0018], ["Si", 0.8342, 0.1748, 0.0008], ["C", 0.1684, 0.6715, 0.0131], ["C", 0.3361, 0.9984, 0.0128], ["C", 0.1669, 0.164, 0.0131], ["C", 0.3287, 0.4948, 0.0121], ["C", 0.5028, 0.8315, 0.0121], ["C", 0.4977, 0.3319, 0.0139], ["C", 0.6653, 0.6679, 0.0135], ["C", 0.8339, 0.0047, 0.0136], ["C", 0.6647, 0.1667, 0.0131], ["C", 0.8322, 0.4976, 0.0142], ["C", 0.9969, 0.8291, 0.0136], ["C", 0.0007, 0.3389, 0.0138], ["Si", 0.167, 0.6679, 0.0533], ["Si", 0.3341, 0.9991, 0.0532], ["Si", 0.167, 0.1666, 0.0535], ["Si", 0.332, 0.4985, 0.0531], ["Si", 0.5008, 0.8331, 0.0529], ["Si", 0.4992, 0.3327, 0.0538], ["Si", 0.6661, 0.6672, 0.0537], ["Si", 0.8329, 0.0008, 0.0537], ["Si", 0.6659, 0.1666, 0.0534], ["Si", 0.8334, 0.4992, 0.0539], ["Si", 0.9995, 0.8318, 0.0539], ["Si", 0.0003, 0.335, 0.0536], ["C", 0.1667, 0.5, 0.0669], ["C", 0.3333, 0.8333, 0.0669], ["C", 0.1667, 1.0, 0.0669], ["C", 0.3333, 0.3333, 0.0669], ["C", 0.5, 0.6667, 0.0669], ["C", 0.5, 0.1667, 0.0669], ["C", 0.6667, 0.5, 0.0669], ["C", 0.8333, 0.8333, 0.0669], ["C", 0.6667, 1.0, 0.0669], ["C", 0.8333, 0.3333, 0.0669], ["C", 0.0, 0.6667, 0.0669], ["C", 0.0, 0.1667, 0.0669], ["Si", 0.1667, 0.5, 0.1073], ["Si", 0.3333, 0.8333, 0.1073], ["Si", 0.1667, 1.0, 0.1073], ["Si", 0.3333, 0.3333, 0.1073], ["Si", 0.5, 0.6667, 0.1073], ["Si", 0.5, 0.1667, 0.1073], ["Si", 0.6667, 0.5, 0.1073], ["Si", 0.8333, 0.8333, 0.1073], ["Si", 0.6667, 1.0, 0.1073], ["Si", 0.8333, 0.3333, 0.1073], ["Si", 0.0, 0.6667, 0.1073], ["Si", 0.0, 0.1667, 0.1073], ["C", 0.1667, 0.6667, 0.1207], ["C", 0.3333, 0.0, 0.1207], ["C", 0.1667, 0.1667, 0.1207], ["C", 0.3333, 0.5, 0.1207], ["C", 0.5, 0.8333, 0.1207], ["C", 0.5, 0.3333, 0.1207], ["C", 0.6667, 0.6667, 0.1207], ["C", 0.8333, 0.0, 0.1207], ["C", 0.6667, 0.1667, 0.1207], ["C", 0.8333, 0.5, 0.1207], ["C", 0.0, 0.8333, 0.1207], ["C", 0.0, 0.3333, 0.1207], ["Si", 0.1667, 0.6667, 0.1609], ["Si", 0.3333, 0.0, 0.1609], ["Si", 0.1667, 0.1667, 0.1609], ["Si", 0.3333, 0.5, 0.1609], ["Si", 0.5, 0.8333, 0.1609], ["Si", 0.5, 0.3333, 0.1609], ["Si", 0.6667, 0.6667, 0.1609], ["Si", 0.8333, 0.0, 0.1609], ["Si", 0.6667, 0.1667, 0.1609], ["Si", 0.8333, 0.5, 0.1609], ["Si", 0.0, 0.8333, 0.1609], ["Si", 0.0, 0.3333, 0.1609], ["C", 1.0, 0.5, 0.1742], ["C", 0.1667, 0.8333, 0.1742], ["C", 0.0, 0.0, 0.1742], ["C", 0.1667, 0.3333, 0.1742], ["C", 0.3333, 0.6667, 0.1742], ["C", 0.3333, 0.1667, 0.1742], ["C", 0.5, 0.5, 0.1742], ["C", 0.6667, 0.8333, 0.1742], ["C", 0.5, 1.0, 0.1742], ["C", 0.6667, 0.3333, 0.1742], ["C", 0.8333, 0.6667, 0.1742], ["C", 0.8333, 0.1667, 0.1742], ["Si", 1.0, 0.5, 0.2145], ["Si", 0.1667, 0.8333, 0.2145], ["Si", 0.0, 0.0, 0.2145], ["Si", 0.1667, 0.3333, 0.2145], ["Si", 0.3333, 0.6667, 0.2145], ["Si", 0.3333, 0.1667, 0.2145], ["Si", 0.5, 0.5, 0.2145], ["Si", 0.6667, 0.8333, 0.2145], ["Si", 0.5, 1.0, 0.2145], ["Si", 0.6667, 0.3333, 0.2145], ["Si", 0.8333, 0.6667, 0.2145], ["Si", 0.8333, 0.1667, 0.2145], ["C", 0.1667, 0.6667, 0.2279], ["C", 0.3333, 0.0, 0.2279], ["C", 0.1667, 0.1667, 0.2279], ["C", 0.3333, 0.5, 0.2279], ["C", 0.5, 0.8333, 0.2279], ["C", 0.5, 0.3333, 0.2279], ["C", 0.6667, 0.6667, 0.2279], ["C", 0.8333, 0.0, 0.2279], ["C", 0.6667, 0.1667, 0.2279], ["C", 0.8333, 0.5, 0.2279], ["C", 0.0, 0.8333, 0.2279], ["C", 0.0, 0.3333, 0.2279], ["H", 0.1667, 0.6667, 0.2507], ["H", 0.3333, 0.0, 0.2507], ["H", 0.1667, 0.1667, 0.2507], ["H", 0.3333, 0.5, 0.2507], ["H", 0.5, 0.8333, 0.2507], ["H", 0.5, 0.3333, 0.2507], ["H", 0.6667, 0.6667, 0.2507], ["H", 0.8333, 0.0, 0.2507], ["H", 0.6667, 0.1667, 0.2507], ["H", 0.8333, 0.5, 0.2507], ["H", 0.0, 0.8333, 0.2507], ["H", 0.0, 0.3333, 0.2507], ["O", 0.934, 0.3567, 0.8629], ["O", 0.1186, 0.293, 0.9654], ["O", 0.0188, 0.0126, 0.7425], ["O", 0.2773, 0.354, 0.9143], ["O", 0.4254, 0.8457, 0.7298], ["O", 0.7381, 0.4982, 0.6571], ["O", 0.7389, 0.9225, 0.7779], ["Si", 0.7257, 0.9011, 0.6966], ["Zn", 0.9444, 0.0868, 0.7717], ["O", 0.4589, 0.4408, 0.8192], ["Zn", 0.9701, 0.8087, 0.7591], ["O", 0.9042, 0.0793, 0.9279], ["Si", 0.9752, 0.236, 0.9446], ["O", 0.5849, 0.9082, 0.9075], ["O", 0.2683, 0.0411, 0.7552], ["O", 0.8464, 0.161, 0.6213], ["Si", 0.2322, 0.9984, 0.7887], ["O", 0.1787, 0.6176, 0.6859], ["O", 0.524, 0.3013, 0.7819], ["Zn", 0.4675, 0.6929, 0.7301], ["Zn", 0.0625, 0.6234, 0.7176], ["Si", 0.3885, 0.5128, 0.7963], ["Zn", 0.3187, 0.3862, 0.647], ["Zn", 0.4726, 0.9582, 0.696], ["O", 0.6593, 0.8274, 0.6186], ["Zn", 0.1474, 0.558, 0.9346], ["O", 0.2799, 0.3864, 0.7756], ["Zn", 0.1539, 0.4403, 0.7534], ["O", 0.1337, 0.612, 0.7543], ["O", 0.8314, 0.3319, 0.7075], ["O", 0.6405, 0.3214, 0.6174], ["O", 0.1305, 0.3499, 0.6752], ["O", 0.8535, 0.9084, 0.6762], ["O", 0.1959, 0.8537, 0.6166], ["Si", 0.4558, 0.2827, 0.8123], ["Zn", 0.9736, 0.6937, 0.9401], ["Si", 0.6535, 0.4867, 0.952], ["Zn", 0.7861, 0.963, 0.8226], ["Si", 0.2944, 0.6208, 0.8469], ["O", 0.5184, 0.4979, 0.9659], ["O", 0.872, 0.815, 0.9231], ["O", 0.0094, 0.706, 0.661], ["Zn", 0.1998, 0.7202, 0.6504], ["O", 0.5963, 0.6915, 0.8807], ["O", 0.7141, 0.9798, 0.859], ["Si", 0.8286, 0.205, 0.7298], ["Zn", 0.838, 0.9656, 0.6376], ["O", 0.3474, 0.9687, 0.9231], ["Si", 0.6836, 0.7538, 0.7832], ["O", 0.8038, 0.6323, 0.9665], ["O", 0.6038, 0.1701, 0.8875], ["O", 0.5238, 0.4902, 0.6189], ["O", 0.5243, 0.2401, 0.8388], ["Zn", 0.5624, 0.074, 0.925], ["Zn", 0.7356, 0.6188, 0.7265], ["Si", 0.1795, 0.0766, 0.73], ["O", 0.39, 0.2287, 0.8856], ["O", 0.3185, 0.6695, 0.9102], ["O", 0.3254, 0.6574, 0.9654], ["O", 0.1721, 0.065, 0.9211], ["Zn", 0.7721, 0.1814, 0.8691], ["O", 0.524, 0.9921, 0.9638], ["O", 0.3439, 0.9814, 0.8645], ["O", 0.4509, 0.3209, 0.6604], ["Zn", 0.1165, 0.1418, 0.8351], ["O", 0.6263, 0.4115, 0.726], ["Zn", 0.9914, 0.8428, 0.6867], ["O", 0.4871, 0.0014, 0.6165], ["O", 0.0649, 0.8915, 0.7942], ["O", 0.3251, 0.6814, 0.6207], ["Zn", 0.6685, 0.5989, 0.8422], ["O", 0.1743, 0.3383, 0.6188], ["Si", 0.3438, 0.9959, 0.6299], ["O", 0.9469, 0.7147, 0.7211], ["Zn", 0.2515, 0.8039, 0.8952], ["Zn", 0.4368, 0.3354, 0.7504], ["Si", 0.2537, 0.0125, 0.9433], ["O", 0.2959, 0.5094, 0.7208], ["O", 0.3383, 0.9526, 0.6626], ["O", 0.3378, 0.1471, 0.9654], ["O", 0.8403, 0.1989, 0.9663], ["O", 0.7027, 0.8522, 0.9631], ["O", 0.0131, 0.3564, 0.9207], ["Zn", 0.2963, 0.8594, 0.833], ["Zn", 0.2997, 0.7982, 0.7608], ["O", 0.3338, 0.1353, 0.6176], ["Zn", 0.3634, 0.1649, 0.6874], ["O", 0.8123, 0.5982, 0.8629], ["O", 0.0071, 0.5359, 0.965], ["O", 0.1218, 0.1721, 0.874], ["O", 0.27, 0.4819, 0.8638], ["Si", 0.6624, 0.2841, 0.7196], ["O", 0.9696, 0.1163, 0.8118], ["O", 0.1721, 0.669, 0.8496], ["O", 0.0529, 0.662, 0.9066], ["O", 0.7872, 0.0534, 0.714], ["O", 0.8426, 0.6718, 0.6161], ["O", 0.6874, 0.7457, 0.8179], ["O", 0.4431, 0.778, 0.8548], ["O", 0.2824, 0.1424, 0.8106], ["O", 0.5955, 0.8908, 0.6762], ["Si", 0.8582, 0.9256, 0.9438], ["O", 0.2947, 0.2437, 0.722], ["O", 0.7669, 0.6838, 0.7671], ["O", 0.6852, 0.1929, 0.7458], ["O", 0.3282, 0.9196, 0.7949], ["O", 0.3191, 0.5952, 0.8132], ["O", 0.3905, 0.5687, 0.6682], ["O", 0.6627, 0.7541, 0.7161], ["Si", 0.2462, 0.5093, 0.6883], ["Zn", 0.9537, 0.5427, 0.8718], ["Zn", 0.4626, 0.7983, 0.9403], ["Si", 0.5871, 0.4039, 0.6393], ["Si", 0.2407, 0.2051, 0.8996], ["Zn", 0.4995, 0.7452, 0.6457], ["O", 0.1575, 0.8619, 0.9636], ["Si", 0.4646, 0.1507, 0.8695], ["Zn", 0.3965, 0.5416, 0.8994], ["O", 0.9856, 0.9794, 0.9676], ["O", 0.6603, 0.4928, 0.9189], ["Zn", 0.085, 0.3417, 0.8825], ["O", 0.5096, 0.6399, 0.7744], ["O", 0.5374, 0.1644, 0.6992], ["O", 0.9694, 0.5122, 0.6214], ["O", 0.1751, 0.9987, 0.7], ["Si", 0.891, 0.5939, 0.6396], ["Si", 0.5859, 0.8404, 0.8766], ["O", 0.007, 0.0013, 0.6186], ["Zn", 0.7632, 0.6649, 0.8966], ["O", 0.6578, 0.3473, 0.9658], ["O", 0.9698, 0.2577, 0.7491], ["Zn", 0.0064, 0.2934, 0.6435]]}, "definitions": "The barrier for holes is the channel's valence edge less the insulator's, and that for electrons is the insulator's conduction edge less the channel's. By our own rule, the glass's valence edge passes over one filled level for every 20 anions, which in oxides usually puts it 0.2 to 0.7 eV under the highest, and with nitrogen can put it further. Its conduction edge passes over up to as many empty levels that are spread over fewer than ten atoms.", "run_times": ["r²SCAN and HSE06 on the channel's crystal (8 atoms): 8 s on 16 vCPUs (Intel Xeon).", "melt, quench and vibrations of the glass with PET-MAD, 6 runs (127 atoms): 2,845 to 3,026 s each on 4 vCPUs (AMD EPYC).", "r²SCAN relaxation of the glass in the DFT code, 6 runs (127 atoms): 466 to 552 s each on 16 vCPUs (AMD EPYC, Intel Xeon).", "levels of the glass in the DFT code, once with HSE06 and twice with dielectric-dependent PBE0, 6 runs (127 atoms): 373 to 699 s each on 16 vCPUs (AMD EPYC).", "melt and quench of the insulator on the channel with PET-MAD, 10 runs (300 atoms): 920 to 1,855 s each on 16 vCPUs (AMD EPYC, Intel Xeon).", "r²SCAN relaxation of the stack in the DFT code, 10 runs (396 atoms): 322 to 882 s each on 16 vCPUs (Intel Xeon)."]}